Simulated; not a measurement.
{"formula": "Hf2Pd2In", "space_group": "P4/mbm", "property": "electric field gradients and quadrupole couplings", "method": {"name": "r²SCAN", "program": "our DFT code", "known_error": "In our tests on 74 crystals, 83 quadrupole couplings of various elements lay typically 10% from the measured ones, and within 25% four times in five, though small ones can be far off."}, "notes": ["The gradients are for atoms at rest. Vzz is the tensor's principal value of largest size. A coupling is the size of eQVzz/h, for the isotope's tabulated quadrupole moment Q (Stone, IAEA, INDC(NDS)-0833, 2021).", "Spin–orbit coupling is left out, which can move the gradients at and beside Hf and In. In our tests it moved some heavy elements' by next to nothing, and Bi's in Bi₂Se₃ by over half.", "The gradient at Pd is what is left of large parts that cancel. In our repeats of gradients over 0.3 × 10²¹ V/m² that passed our other checks, our DFT code's and VASP's sizes differed by over a quarter at 3 of 36 sites of Pd and 12 of 55 of Pt.", "The remaining notes are on the crystal's structure and ground state.", "A real form can lie above another if it is made at high pressure or temperature. DFT can also misrank two forms, as r²SCAN puts rutile above anatase, and hcp Co above bcc."], "caution": "Some of these results are doubtful; see the notes after them.", "values": {"sites": {"Hf": {"Vzz_1e21_V_per_m2": 19.5, "asymmetry": 0.47, "isotope": "177Hf", "quadrupole_coupling_size_MHz": 1590, "highest_NQR_line_MHz": 333}, "Pd": {"Vzz_1e21_V_per_m2": 7.52, "asymmetry": 0.95, "isotope": "105Pd", "quadrupole_coupling_size_MHz": 120, "highest_NQR_line_MHz": 32.0}, "In": {"Vzz_1e21_V_per_m2": 9.35, "asymmetry": 0.0, "Vzz_axis": "along c", "isotope": "115In", "quadrupole_coupling_size_MHz": 174, "highest_NQR_line_MHz": 29.1}}}, "structure": {"cell": {"a": 7.501, "c": 3.365}, "sites": [["Hf", "4g", 0.1667, 0.6667, 0], ["Pd", "4h", 0.3704, 0.8704, 0.5], ["In", "2b", 0, 0, 0.5]], "relaxed_in": "r²SCAN", "starting_structure": "a calculated one from the Materials Project"}, "ground_state": {"method": "r²SCAN", "program": "our DFT code", "energy_above_hull_meV_per_atom": 10, "magnetic_order": "none"}, "notes_on_the_results": {"notes": ["By Löwdin's projections, In's p orbital along the axis of Vzz holds 0.74 electrons, and the two across it 0.92 each on average. These counts move charge from anions to cations, so they compare only between sites with like neighbours, and to about 0.03 electron. In our tests an imbalance of under 0.2 electron followed the gradient poorly.", "At Hf and Pd, a coarser mesh of k-points may change the gradient by up to a quarter, or by 0.04 × 10²¹ V/m² where it is small.", "Where the asymmetry is near 1, Vzz's sign and axis say little.", "The remaining notes are on the crystal's structure and ground state.", "The crystal lies 10 meV per atom above another structure of this formula, one from the Materials Project in space group P4_2/mnm."]}, "run_times": {"this_property": ["Our DFT code, r²SCAN single point with electric field gradients (10 atoms, 2,106 k-points): 29 s on 16 vCPUs (Intel Xeon).", "Our DFT code, r²SCAN single point with electric field gradients (10 atoms, 980 k-points): 28 s on 4 vCPUs (AMD EPYC).", "Our DFT code, r²SCAN single point (10 atoms, 450 k-points): 23 s on 4 vCPUs (AMD EPYC).", "Together these used 11 vCPU-minutes."]}}